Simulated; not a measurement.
{"formula": "Lu3Ir2Hg", "space_group": "P4/mmm", "property": "Bader charges", "method": {"name": "r²SCAN, with Bader's analysis of the density", "program": "our DFT code", "known_error": "In our tests on over 100 crystals, our DFT code's and VASP's mean charges of an element differed by 0.01 e in the median, and by about 0.3 e at most, in perchlorates, where our DFT code's match a calculation with all the electrons."}, "notes": ["A Bader charge is not an oxidation state: in a salt it's usually smaller, and in an alloy it also counts how the atoms share the space.", "Our own script averages the atoms' charges, and gives any maximum of the density on a bond between two like atoms of a non-metal or metalloid to those atoms.", "Electrons between the atoms, as in an electride, count as an atom's unless the density has a maximum there.", "The values leave out spin–orbit coupling."], "caution": "The crystal's structure or ground state is in some doubt; see the notes after the results.", "values": {"mean_charges_e": {"Lu": 1.62, "Ir": -1.84, "Hg": -1.17}, "mean_basin_volumes_Å3": {"Lu": 14.0, "Ir": 25.7, "Hg": 28.2}}, "structure": {"cell": {"a": 3.346, "c": 10.852}, "sites": [["Lu", "1a", 0, 0, 0], ["Lu", "2g", 0, 0, 0.3083], ["Ir", "2h", 0.5, 0.5, 0.1585], ["Hg", "1d", 0.5, 0.5, 0.5]], "relaxed_in": "r²SCAN", "starting_structure": "a calculated one from the Alexandria database"}, "ground_state": {"method": "r²SCAN", "program": "our DFT code", "energy_above_hull_meV_per_atom": 0, "magnetic_order": "antiferromagnetic", "kind_of_order_is_decided_in_this_method": false}, "notes_on_the_results": {"notes": ["The remaining notes are on the crystal's structure and ground state.", "The magnetic order is undecided, since the lowest states are too close to rank with confidence. Only some starts reach its moments, and DFT often gives such a metal moments that the real one lacks, so this one's may not be real."]}, "run_times": {"this_property": ["Our DFT code, r²SCAN single point with Bader charges (12 atoms, 484 k-points, spin-polarised): 64 s on 16 vCPUs (Intel Xeon)."]}}